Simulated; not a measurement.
{"material": "amorphous Zr₆₃N₃₇", "nominal_atomic_percent": {"N": 37.0, "Zr": 63.0}, "how_its_cells_were_made": "The learned potential PET-MAD-S 1.6 cooled 6 melts of about 100 atoms (starting temperature 3500 to 4100 K) at 240 to 760 K/ps, with its pressure corrected to DFT's, to 45% of their starting temperature, and then to 300 K in a few ps. VASP, in r²SCAN at one k-point, without spin, then relaxed each glass's atoms and volume at 0 K. Springs keep nitrogen atoms from pairing while a cell is hot, so a real melt might lose that nitrogen as gas. So fast a quench leaves more disorder than a real glass has, and the composition may really crystallise or unmix.", "cell": "Number 2 of 5. One cell's values scatter about the glass's.", "atoms_in_the_cell": {"N": 36, "Zr": 62}, "structure": {"method": "A learned potential's quench, relaxed in r²SCAN by VASP.", "cubic_cell_side_angstrom": 11.632, "positions_angstrom": {"N": [[6.13, 5.67, 5.72], [3.31, 8.35, 5.67], [2.79, 6.69, 10.57], [6.06, 9.09, 10.78], [0.15, 5.55, 4.4], [8.42, 10.88, 9.56], [0.01, 11.24, 5.26], [0.51, 2.09, 1.71], [1.11, 9.58, 1.75], [7.86, 11.19, 5.29], [8.85, 5.48, 11.04], [3.69, 4.95, 2.43], [5.05, 5.45, 8.56], [2.92, 3.6, 11.37], [7.08, 7.1, 1.62], [6.72, 3.07, 4.39], [3.18, 5.33, 5.22], [3.75, 10.18, 0.81], [2.91, 0.64, 2.57], [10.4, 3.23, 9.75], [8.28, 8.94, 7.4], [2.78, 2.98, 8.23], [5.33, 8.18, 7.66], [5.15, 8.95, 3.43], [4.77, 1.36, 9.38], [2.33, 0.99, 5.84], [10.6, 8.4, 4.61], [10.77, 7.3, 8.03], [6.76, 3.94, 0.43], [0.19, 8.57, 10.56], [10.9, 10.75, 8.25], [9.14, 3.12, 1.79], [4.74, 2.25, 6.16], [10.18, 6.3, 2.19], [9.02, 2.49, 5.77], [8.08, 4.92, 7.91]], "Zr": [[7.66, 10.76, 11.58], [4.74, 7.41, 9.8], [1.05, 10.47, 9.49], [5.15, 3.17, 8.05], [1.41, 7.47, 5.13], [7.87, 4.45, 5.61], [3.19, 9.08, 7.85], [3.85, 0.51, 7.49], [0.47, 3.49, 8.44], [3.08, 10.02, 2.83], [5.45, 5.49, 1.34], [5.04, 4.34, 4.29], [3.79, 7.12, 3.59], [8.56, 9.11, 5.28], [6.97, 0.95, 9.28], [7.07, 2.63, 2.44], [6.82, 1.46, 5.85], [0.46, 3.13, 11.41], [5.16, 9.44, 5.62], [4.11, 1.03, 4.38], [8.36, 5.31, 1.54], [1.9, 4.66, 3.71], [3.09, 2.75, 1.76], [7.67, 7.51, 11.09], [6.73, 10.67, 3.39], [2.61, 3.16, 6.16], [10.93, 3.45, 5.44], [6.64, 9.56, 8.76], [8.88, 8.39, 2.18], [1.04, 1.32, 3.85], [10.77, 6.69, 0.06], [2.42, 5.65, 0.74], [10.91, 9.79, 0.48], [6.66, 7.15, 3.93], [11.28, 9.16, 6.69], [9.86, 8.92, 9.3], [10.25, 0.66, 9.94], [1.15, 7.22, 9.21], [10.98, 3.99, 2.42], [7.2, 6.97, 7.32], [4.93, 0.39, 1.46], [5.26, 2.65, 11.22], [0.12, 5.84, 6.81], [8.97, 2.79, 7.94], [1.46, 0.18, 0.95], [8.83, 3.12, 11.22], [8.87, 11.1, 7.43], [0.52, 7.38, 2.46], [9.88, 6.42, 4.35], [4.29, 6.41, 6.66], [4.43, 10.83, 10.48], [0.39, 0.74, 7.02], [2.61, 1.76, 10.0], [2.21, 8.64, 0.09], [3.16, 4.78, 9.55], [9.75, 5.58, 9.07], [9.7, 0.66, 4.82], [10.06, 1.07, 1.72], [5.51, 8.73, 1.25], [2.16, 10.41, 5.55], [6.76, 4.97, 9.88], [11.54, 10.05, 3.51]]}}, "density": {"method": "The volume that VASP's r²SCAN gave after the learned potential's quench.", "known_error": "Against 31 measured amorphous metals it was 3% high on average, and its root-mean-square error in a change was 9%.", "g_per_cm3": 6.5}, "resistivity": {"method": "Calculated by the Kubo–Greenwood formula, in r²SCAN without spin, by our plane-wave PAW DFT code, at 500 eV on a shifted 3×3×3 mesh. The formula's delta function is broadened to a half-width of 0.1 eV at 1/e of its height. The conductivity is averaged over the axes. The structure is VASP's relaxed one, with no thermal motion, so the temperature enters only by the Fermi function. Spin–orbit coupling, localisation beyond the cell, and a real sample's impurities, voids and surfaces are left out.", "known_error": "It narrowly missed our bar on 93 measured amorphous metals with under 40% of Mn, Fe and Co. It was about 10% low on average, and the root-mean-square error of the logarithm was 26% (32% among films), against 53% for one constant. By a split made afterwards, the 71 that are based on transition metals give 21% against 28%, with 83% of clearly different pairs in the right order, where our bar is 85%. All ten that measure over 300 µΩ cm came out at 0.4 to 0.7 of that. Only one of the 93 held nitrogen, and none was a boride or phosphide of an early transition metal.", "cautions": ["Some of these results are doubtful; see the notes after them."], "at_300_k_microohm_cm": 271.0, "at_other_broadenings_microohm_cm": {"0.05 eV": 294.0, "0.2 eV": 257.0, "0.4 eV": 240.0}, "notes_on_the_results": {"cautions": ["In this cell, the program found no broadening at which the conductivity is level at 300 K.", "The ten checked alloys that were calculated at over 200 µΩ cm came out at 0.5 to 1.4 of their measured values, and mostly too low."]}}, "density_of_states": {"method": "Our sums over the same levels, in r²SCAN without spin, by our plane-wave PAW DFT code, each broadened by exp(−x²/s²) with s = 0.15 eV, and counting both spins.", "known_error": "It wasn't checked against measurements. A measured Sommerfeld coefficient is larger than the bare one, by the electrons' coupling to vibrations and spins.", "at_the_fermi_level_per_ev_and_atom": 0.51}, "run_times": ["r²SCAN ground state and Kubo–Greenwood sums in our DFT code (98 atoms): 172 s on 16 vCPUs (AMD EPYC)."]}